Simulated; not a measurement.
{"formula": "AgCuO2", "space_group": "Pmmm", "property": "magnetic ground state among collinear orders", "method": {"name": "r²SCAN", "program": "dft", "known_error": "On oxides and halides that come out as metals without a U in our tests, it told rightly whether a magnet has a net moment or is an antiferromagnet in 25 of 44, and gave moments to 32 of 38 that have no magnetic order. Its competing phases and elements may have used any of our builds. Put on one zero, their energies agreed within 0.13 meV per atom in nine of ten, but about one magnetic run in fifty ended in another state."}, "notes": ["The moments are spins alone, and a site's is that within a sphere whose radius is about 0.4 of its atom's shortest bond.", "The polarisation is averaged over about 0.1 eV.", "r²SCAN binds monovalent Cu in oxides too weakly against divalent Cu and the metal, by about 0.1 eV for each Cu atom in our test against measurement. So it makes Cu₂O unstable against CuO and Cu, though the real one is stable.", "Without a U, r²SCAN can turn an insulating oxide or halide with moments into a metal.", "r²SCAN can give a metal moments that are too large, or that the real one lacks, and can choose the wrong order."], "caution": "Some of these results are doubtful; see the notes after them.", "values": {"magnetic_order": "ferromagnetic", "kind_of_order_is_decided_in_this_method": false, "net_moment_μB_per_formula_unit": 0.18, "magnetisation_T": 0.041, "site_moments_μB": {"Ag": -0.03, "Cu": 0.18}, "spin_polarisation_at_fermi_level_percent": 14, "list_of_orders": [{"order": "spins opposed in all of the Cu–Cu pairs at 2.81 Å and all at 3.36 Å", "energy_meV_per_magnetic_atom": -2.7}, {"order": "spins opposed in none of the Cu–Cu pairs at 2.81 Å and all at 3.36 Å", "energy_meV_per_magnetic_atom": -2.3}, {"order": "parallel spins", "energy_meV_per_magnetic_atom": 0}, {"order": "no moments", "energy_meV_per_magnetic_atom": 3.0}]}, "structure": {"cell": {"a": 2.807, "b": 3.357, "c": 5.418}, "sites": [["Ag", "1a", 0, 0, 0], ["Cu", "1h", 0.5, 0.5, 0.5], ["O", "2r", 0, 0.5, 0.2727]], "relaxed_in": "r²SCAN", "starting_structure": "a calculated one from the Alexandria database"}, "ground_state": {"method": "r²SCAN", "program": "dft", "energy_above_hull_meV_per_atom": 34}, "notes_on_the_results": {"notes": ["By their coarse meshes of k-points, the list's energies can be several meV off.", "The crystal lies 34 meV per atom above another structure of this formula, in space group P6_3/mmc.", "Another structure of this formula, a measured one (COD 1509290) in space group C2/m, lies 6 meV per atom below the crystal.", "The magnetic order is undecided, since the lowest states are too close to rank with confidence. The values are for one of them.", "No state is clearly lower than this one, of those found from nine collinear starts. The list's distances and energies, per Cu, are from rougher runs with fewer k-points, on the structure relaxed from parallel spins. With the full k-points, and relaxed only where that promised a gain, the best other state lies 0.1 meV per Cu higher. One rougher run, whose opposed spins are slight within the atomic spheres, ended 3.7 meV per Cu above parallel spins, and isn't counted among the other states."]}}